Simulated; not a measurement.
{"formula": "Tl5Se2Br", "space_group": "I4/mcm", "property": "refractive index and optical absorption", "method": {"name": "r²SCAN+rVV10 by independent particles, moved to HSE06's gap, without excitons, local fields, phonons or spin–orbit coupling", "program": "dft", "known_error": "In our tests on 54 crystals with direct gaps over 1.2 eV, it missed the refractive index measured below the gap by 3% on average, while Abbe numbers were about a quarter too high, and absorption near the edge was often only half the measured."}, "notes": ["If p, d or f levels of Tl form a band edge, spin–orbit coupling mixes them, which can brighten a weak or forbidden transition, though not one that parity forbids, and can shrink the spread between polarisations.", "In our tests on five halides of Tl or Pb, HSE06's gap with the coupling was 0.4 to 1.0 eV narrower than the measured one.", "The remaining notes are on the crystal's structure and ground state.", "The ground state's two gaps alone don't show whether spin–orbit coupling has inverted the bands.", "With spin–orbit coupling a gap in r²SCAN+rVV10 is usually too narrow, unless the bands are inverted, so it needn't be nearer the real one than the gap without."], "caution": "Some of these results are doubtful; see the notes after them.", "structure": {"cell": {"a": 8.618, "c": 12.935}, "sites": [["Tl", "4c", 0, 0, 0], ["Tl", "16l", 0.1472, 0.6472, 0.1461], ["Se", "8h", 0.3421, 0.8421, 0], ["Br", "4a", 0, 0, 0.25]], "relaxed_in": "r²SCAN+rVV10", "starting_structure": "a calculated one from the Materials Project"}, "values": {"refractive_index_at_long_wavelengths": 3.4, "electronic_permittivity": 11.6, "refractive_index_at_589_nm": 4.15, "refractive_index_at_589_nm_by_polarisation": {"across c": 4.23, "along c": 3.98}, "birefringence_at_long_wavelengths": 0.005, "birefringence_at_589_nm": 0.256, "abbe_number": null, "onset_of_direct_absorption_at_1_per_μm_eV": 1.08, "onset_above_band_gap_eV": 0.57, "onset_of_direct_absorption_at_10_per_μm_eV": 1.85, "direct_absorption_at_589_nm_per_μm": 17, "efficiency_of_an_ideal_solar_cell_0.5_μm_thick_by_direct_absorption_percent": 9.9}, "ground_state": {"method": "r²SCAN+rVV10", "program": "dft", "energy_above_hull_meV_per_atom": 0, "magnetic_order": "none"}, "notes_on_the_results": {"notes": ["Every transition is moved up by 0.11 eV, which makes the least direct gap 0.52 eV, as in HSE06. That is also its band gap.", "The transition across r²SCAN+rVV10's least direct gap, at Γ, is forbidden or nearly so: its Kane energy 2|p|²/m is under 0.01 eV. The first transition at that point whose mean Kane energy is 1 eV or more lies 0.58 eV higher.", "Direct absorption that is under 1 per μm, but can still matter in a thick piece, begins at the least direct gap of 0.52 eV.", "Some polarisation reaches 1 per μm at 1.06 eV, and at 1.30 eV all of them do, a spread of 0.24 eV. By axis, it is first reached at 1.30 eV across c and 1.06 eV along c.", "Up to 8 eV, the mean ε₂, smoothed by 0.1 eV, has a peak of 18 at 3.1 eV.", "Light of 589 nm lies above the direct gap, so the index there is the real part of a complex one, which we haven't tested and which can change fast with the wavelength. The mean index rises by 0.0635 from 656 to 486 nm, for an Abbe number of 49.7, which doesn't count, since the crystal absorbs at or near those wavelengths.", "Sunlight (AM1.5G) offers 66.3 mA/cm² above the band gap of 0.52 eV, of which a film 500 nm thick on a mirror, with no reflection at its front, absorbs 43.7. With only the radiative loss of a perfect absorber with that gap, a film's efficiency would be 9.9%.", "Spin–orbit coupling, which is left out, narrows the least direct gap by 0.14 eV, and may move the onsets by as much.", "Spin–orbit coupling may invert these bands, which would make this spectrum's edge false.", "The onsets share the error of HSE06's gap. In our tests on 27 semiconductors to which it gave under 1 eV, HSE06 missed the measured gap by 0.2 eV on average.", "The remaining notes are on the crystal's structure and ground state.", "In r²SCAN+rVV10, a gap as narrow as this crystal's is often half the real one, or less."]}, "run_times": {"this_property": ["HSE06 single point with band energies (16 atoms, 75 k-points, bands at 4 k-points): 40 s on 32 vCPUs (AMD EPYC).", "r²SCAN+rVV10 single point with independent-particle optics, 2 runs (16 atoms, 75 k-points): 47 s (1 k-point for the optics, 21 empty bands) and 13 min (85 empty bands, k·p interpolation between the k-points) on 4 vCPUs (AMD EPYC).", "Together these used 75 vCPU-minutes."]}}